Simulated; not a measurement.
{"formula": "Ni2ZnGa", "space_group": "Fm-3m", "property": "Bader charges", "method": {"name": "r²SCAN, with Bader's analysis of the density", "program": "our DFT code", "known_error": "In our tests on over 100 crystals, our DFT code's and VASP's mean charges of an element differed by 0.01 e in the median, and by about 0.3 e at most, in perchlorates, where our DFT code's match a calculation with all the electrons."}, "notes": ["A Bader charge is not an oxidation state: in a salt it's usually smaller, and in an alloy it also counts how the atoms share the space.", "Our own script averages the atoms' charges, and gives any maximum of the density on a bond between two like atoms of a non-metal or metalloid to those atoms.", "Electrons between the atoms, as in an electride, count as an atom's unless the density has a maximum there."], "structure": {"cell": {"a": 5.725}, "sites": [["Ni", "8c", 0.25, 0.25, 0.25], ["Zn", "4a", 0, 0, 0], ["Ga", "4b", 0.5, 0.5, 0.5]], "relaxed_in": "r²SCAN", "starting_structure": "a calculated one from the Open Quantum Materials Database"}, "values": {"mean_charges_e": {"Ni": -0.29, "Zn": 0.28, "Ga": 0.3}, "mean_basin_volumes_Å3": {"Ni": 12.0, "Zn": 10.9, "Ga": 12.0}}, "ground_state": {"method": "r²SCAN", "program": "our DFT code", "energy_above_hull_meV_per_atom": 3, "magnetic_order": "none"}, "run_times": {"this_property": ["Our DFT code, r²SCAN single point with Bader charges (4 atoms, 17×17×17 k-mesh): 12 s on 4 vCPUs (AMD EPYC)."]}}